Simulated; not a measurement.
{"formula": "Li2HgZnF8", "space_group": "C2/m", "property": "electric field gradients and quadrupole couplings", "method": {"name": "r²SCAN", "program": "dft", "known_error": "These runs use the DFT code's usual PAW data, as the ground state did."}, "notes": ["The gradients are for atoms at rest. Vzz is the tensor's principal value of largest size. A coupling is the size of eQVzz/h, for the isotope's tabulated quadrupole moment Q (Stone, IAEA, INDC(NDS)-0833, 2021). A site's number counts its element's sites in the structure's order.", "Spin–orbit coupling is left out, which can move the gradients at and beside Hg. In our tests it moved some heavy elements' by next to nothing, and Bi's in Bi₂Se₃ by over half.", "We haven't compared a gradient at Hg with measurement, so the known error doesn't cover it.", "The gradients are those of the magnetic state, whose order, uneven filling of the orbitals or slight distortion can give a site a gradient or an asymmetry that the structure's symmetry forbids. Where it makes a site's atoms differ, the largest is given. An NQR line leaves out the hyperfine field of that order, which would split it.", "The remaining notes are on the crystal's structure and ground state.", "Without a U, r²SCAN can turn an insulating oxide or halide with moments into a metal.", "r²SCAN can give a metal moments that are too large, or that the real one lacks, and can choose the wrong order."], "caution": "Some of these results are doubtful; see the notes after them.", "structure": {"cell": {"a": 6.609, "b": 6.373, "c": 6.683, "beta": 95.12}, "sites": [["Li", "4i", 0.492, 0, 0.7192], ["Hg", "2a", 0, 0, 0], ["Zn", "2c", 0, 0, 0.5], ["F", "4g", 0, 0.3153, 0], ["F", "4h", 0, 0.2956, 0.5], ["F", "4i", 0.1989, 0, 0.2541], ["F", "4i", 0.2038, 0, 0.7163]], "relaxed_in": "r²SCAN", "starting_structure": "a calculated one from the Alexandria database"}, "values": {"sites": {"Li": {"Vzz_1e21_V_per_m2": -0.05, "asymmetry": 0.64, "isotope": "7Li", "quadrupole_coupling_size_MHz": 0.052, "highest_NQR_line_MHz": 0.028}, "Hg": {"Vzz_1e21_V_per_m2": -7.45, "asymmetry": 0.5, "Vzz_axis": "at 90° to its shortest bond (to F)", "isotope": "201Hg", "quadrupole_coupling_size_MHz": 69.7, "highest_NQR_line_MHz": 36.3}, "Zn": {"Vzz_1e21_V_per_m2": 1.88, "asymmetry": 0.47, "isotope": "67Zn", "quadrupole_coupling_size_MHz": 5.53, "highest_NQR_line_MHz": 1.6}, "F1": {"Vzz_1e21_V_per_m2": 22.9, "asymmetry": 0.12}, "F2": {"Vzz_1e21_V_per_m2": 14.4, "asymmetry": 0.26}, "F3": {"Vzz_1e21_V_per_m2": 19.0, "asymmetry": 0.38}, "F4": {"Vzz_1e21_V_per_m2": 11.8, "asymmetry": 0.65}}}, "ground_state": {"method": "r²SCAN", "program": "dft", "energy_above_hull_meV_per_atom": 35, "magnetic_order": "ferromagnetic", "kind_of_order_is_decided_in_this_method": false}, "notes_on_the_results": {"notes": ["At Li, Zn, F1, F2, F3 and F4, a coarser mesh of k-points may change the gradient by up to a quarter, or by 0.04 × 10²¹ V/m² where it is small.", "The remaining notes are on the crystal's structure and ground state.", "The magnetic order is undecided, since the lowest states are too close to rank with confidence."]}, "run_times": {"this_property": ["r²SCAN single point with electric field gradients (12 atoms, 1,372 k-points, spin-polarised): 47 s on 16 vCPUs (Intel Xeon).", "r²SCAN single point with electric field gradients on a coarser k-mesh as a check (12 atoms, 605 k-points, spin-polarised): 1.7 min on 4 vCPUs (Intel Xeon).", "Together these used 19 vCPU-minutes."]}}